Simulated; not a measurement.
{"formula": "Mg6RhGa12", "space_group": "R-3", "property": "relaxed structure and formation energy", "method": {"name": "r²SCAN", "program": "dft", "known_error": "On alloys and other crystals with few anions or none in our tests, it missed measured formation enthalpies by 0.05 eV per atom and volumes by 1.5% on average. Its competing phases and elements may have used any of our builds. Put on one zero, their energies agreed within 0.13 meV per atom in nine of ten, but about one magnetic run in fifty ended in another state."}, "notes": ["A learned potential took the relaxation's first steps, and DFT finished it. No distortion of lower symmetry was looked for, except any that an order of spins or orbitals brings, so the crystal may be unstable against one.", "The hull is built from a list of measured and predicted phases of these elements, in the same method. Most of those were relaxed by a learned potential and then loosely by DFT, which in a few left the potential's cell as it was.", "In our tests the cohesive energies of 22 transition metals missed by 0.4 eV per atom on average, and a compound carries its elements' errors in proportion.", "The states at the Fermi level are averaged over about 0.1 eV.", "A label such as Ga1 counts that element's sites, in the structure's order.", "The formation energy is relative to hcp Mg, fcc Rh and α-Ga.", "Our list of phases has no other structure of this formula, so none was compared."], "structure": {"cell": {"a": 10.593, "c": 10.539}, "sites": [["Mg", "18f", 0.022, 0.4247, 0.7182], ["Rh", "3a", 0, 0, 0], ["Ga", "18f", 0.0587, 0.1854, 0.8161], ["Ga", "18f", 0.0551, 0.8646, 0.4007]], "relaxed_in": "r²SCAN", "before_relaxation": {"source": "a calculated one from the Alexandria database", "space_group": "R-3", "cell": {"a": 10.696, "c": 10.731}, "sites": [["Mg", "18f", 0.0264, 0.4305, 0.7172], ["Rh", "3a", 0, 0, 0], ["Ga", "18f", 0.0551, 0.1844, 0.8134], ["Ga", "18f", 0.0642, 0.865, 0.4027]]}}, "values": {"formation_energy_eV_per_atom": -0.125, "energy_above_hull_meV_per_atom": 113, "cohesive_energy_eV_per_atom": 2.75, "band_gap_eV": 0.0, "states_at_fermi_level_per_eV_per_atom": 0.31, "unenhanced_sommerfeld_coefficient_mJ_per_K2_per_mol_of_atoms": 0.73, "density_g_per_cm3": 5.28, "volume_Å3_per_atom": 17.97, "magnetic_order": "none", "dimensions_of_bonding": 3, "is_polar": false, "nearest_neighbours_Å": {"Ga–Ga": 2.51, "Rh–Ga": 2.6, "Mg–Ga": 2.76}, "neighbours": {"Mg": "9 Ga at 2.76 to 3.11 Å, 1 Rh at 3.05 Å and 2 Mg at 3.19 Å", "Rh": "6 Ga at 2.60 Å and 6 Mg at 3.05 Å [icosahedron]", "Ga1": "4 Ga (1 at 2.51, 1 at 2.83 and 2 at 3.01 Å), 1 Rh at 2.60 Å and 5 Mg at 2.79 to 3.11 Å", "Ga2": "6 Ga (3 at 2.51 to 2.76 and 3 at 3.10 to 3.12 Å) and 4 Mg at 2.76 to 3.02 Å"}, "lowest_mixture_of_other_formulas": [{"formula": "MgGa2", "space_group": "P6_3/mmc", "share_of_atoms": 0.789, "formation_energy_eV_per_atom": -0.149, "structure_is_from": "the Materials Project"}, {"formula": "MgRhGa2", "space_group": "P2_1/c", "share_of_atoms": 0.21, "formation_energy_eV_per_atom": -0.572, "structure_is_by_analogy": true}], "energy_above_that_mixture_meV_per_atom": 113}, "notes_on_the_results": {"notes": ["No moments survive from a start with parallel spins."]}, "run_times": {"relaxation_and_ground_state": ["The learned potential PET-MAD, first guess at the structure, which DFT may not use (19 atoms): 13 s on 4 vCPUs (Intel Xeon).", "r²SCAN single point (19 atoms, 54 k-points, spin-polarised): 32 s on 4 vCPUs (Intel Xeon).", "r²SCAN single point, 3 runs (19 atoms): from 9 s (5×5×5 k-mesh, light settings) to 22 s (275 k-points) on 16 vCPUs (Intel Xeon), summing to 48 s.", "r²SCAN relaxation (19 atoms, 128 k-points, 7 steps): 22 s on 16 vCPUs (Intel Xeon).", "r²SCAN single point with band energies (19 atoms, 162 k-points, bands at 136 k-points): 39 s on 16 vCPUs (Intel Xeon).", "Together these used 32 vCPU-minutes."]}}